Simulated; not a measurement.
{"formula": "Al3O4F", "space_group": "Cc", "property": "lattice thermal conductivity", "of": {"temperature_K": 300}, "method": {"name": "the phonons' Boltzmann equation with three-phonon, four-phonon and isotope scattering, and wave-like tunnelling between branches, on forces from r²SCAN", "program": "The DFT code, phono3py 4.13 and FourPhonon 1.3, with our own scripts for the force constants", "known_error": "In our test of r²SCAN near 300 K on 44 crystals that are bonded in three dimensions, it lay typically 13% above single crystals' measured values and 50% above polycrystals', and one in ten was off by a factor of 2."}, "notes": ["The conductivity is a mean over directions, for the perfect lattice as it is at 0 K, whether or not that survives to this temperature.", "The force constants were fitted to the forces in 142 randomly displaced supercells, with Born charges found by perturbation theory with r²SCAN.", "The strongest bonds set the cubic forces' share, which says little of a loosely held atom.", "The carriers' medians are weighted by the heat that each mode carries, and that of the free path needn't be the product of the other two. These medians follow whichever modes still carry the heat, so more scattering can raise them.", "Branches are counted from the lowest at each wavevector.", "The phonons' mesh has 450 wavevectors, and a listed mode's share of the heat is that of all its equivalent wavevectors together. The modes nearest Γ also stand for the longer waves that the mesh misses, so their shares, and those of the lowest frequencies, depend on the mesh.", "Tunnelling between branches is in the conductivity, and is left out of the shares of the heat and of the medians.", "The crystal is taken as perfectly ordered, and any mixing of its elements on one kind of site, as in a solid solution, would usually lower the conductivity, and greatly if their masses differ widely.", "An element's sites are numbered in the order in which the structure lists them.", "Wavevectors q are in the reciprocal axes of the conventional cell.", "The remaining notes are on the crystal's structure and ground state.", "The gap in r²SCAN is typically 20 to 30% too narrow, by our tests."], "structure": {"cell": {"a": 9.597, "b": 4.775, "c": 6.665, "beta": 110.49}, "sites": [["Al", "4a", 0, 0.006, 0], ["Al", "4a", 0.1029, 0.489, 0.2036], ["Al", "4a", 0.3559, 0.0183, 0.2694], ["O", "4a", 0.0619, 0.3396, 0.4364], ["O", "4a", 0.1775, 0.1646, 0.1465], ["O", "4a", 0.3996, 0.1667, 0.5461], ["O", "4a", 0.4828, 0.3096, 0.2388], ["F", "4a", 0.287, 0.3383, 0.8327]], "relaxed_in": "r²SCAN", "starting_structure": "a calculated one from the Alexandria database"}, "values": {"conductivity_W_per_m_K": 12, "conductivity_by_axis_W_per_m_K": {"a": 11, "b": 13, "c": 14}, "principal_conductivities_W_per_m_K": [10, 13, 14], "isotopically_pure_conductivity_W_per_m_K": 12, "conductivity_in_100_nm_grains_W_per_m_K": 8.6, "conductivity_by_axis_within_one_100_nm_grain_W_per_m_K": {"a": 7.3, "b": 9.4, "c": 9.5}, "frequency_below_which_heat_is_carried_in_100_nm_grains_cm-1": {"50%": 152, "90%": 368}, "percent_of_heat_by_the_lowest_three_branches_in_100_nm_grains": 72, "lattice_thermal_diffusivity_mm2_per_s": 4.1, "isochoric_heat_capacity_MJ_per_m3_K": 3.04, "heat_carriers": {"median_free_path_nm": 32, "median_speed_km_per_s": 5.3, "median_lifetime_ps": 5.3, "percent_of_heat_capacity_that_carries_half_the_heat": 1.0}, "frequency_below_which_heat_is_carried_cm-1": {"50%": 128, "90%": 313}, "percent_of_heat_by_frequency_cm-1": {"0 to 50": 7, "50 to 100": 26, "100 to 150": 28, "150 to 200": 18, "200 to 250": 8, "250 to 300": 3, "300 to 350": 3, "350 to 400": 2, "400 to 450": 1, "over 450": 4}, "percent_of_heat_by_branch": {"1": 28, "2": 27, "3": 24, "4": 4, "5": 3, "6": 1, "7 to 48": 13}, "modes_that_carry_the_most_heat": [{"branch": 1, "at": "q = (1/5, 0, 0)", "equivalent_wavevectors": 2, "frequency_cm-1": 39, "speed_km_per_s": 5.2, "lifetime_ps": 84, "percent_of_heat": 3.8}, {"branch": 3, "at": "q = (0, 1/9, 0)", "equivalent_wavevectors": 2, "frequency_cm-1": 83, "speed_km_per_s": 10, "lifetime_ps": 14, "percent_of_heat": 2.8}, {"branch": 1, "at": "q = (1/5, 0, −1/5)", "equivalent_wavevectors": 2, "frequency_cm-1": 58, "speed_km_per_s": 5.5, "lifetime_ps": 38, "percent_of_heat": 2.7}, {"branch": 1, "at": "q = (1/5, 1/9, 0)", "equivalent_wavevectors": 4, "frequency_cm-1": 60, "speed_km_per_s": 5.5, "lifetime_ps": 24, "percent_of_heat": 2.3}, {"branch": 3, "at": "q = (1/5, 0, −1/5)", "equivalent_wavevectors": 2, "frequency_cm-1": 107, "speed_km_per_s": 9.8, "lifetime_ps": 9.2, "percent_of_heat": 2.0}, {"branch": 3, "at": "q = (0, 0, 1/5)", "equivalent_wavevectors": 2, "frequency_cm-1": 108, "speed_km_per_s": 9.8, "lifetime_ps": 9.1, "percent_of_heat": 2.0}, {"branch": 3, "at": "q = (1/5, 1/9, −1/5)", "equivalent_wavevectors": 4, "frequency_cm-1": 128, "speed_km_per_s": 9.2, "lifetime_ps": 6.3, "percent_of_heat": 1.9}, {"branch": 2, "at": "q = (1/5, 1/9, −1/5)", "equivalent_wavevectors": 4, "frequency_cm-1": 84, "speed_km_per_s": 6.3, "lifetime_ps": 12, "percent_of_heat": 1.8}], "heat_capacity_weighted_anharmonic_linewidth_percent_of_frequency": 1.1, "cubic_forces_at_classical_thermal_displacements_percent_of_harmonic": 11, "four_phonon_percent_of_heat_carrying_phonons_scattering": 6, "tunnelling_percent_of_conductivity": 6}, "ground_state": {"method": "r²SCAN", "program": "dft", "energy_above_hull_meV_per_atom": 74, "magnetic_order": "none"}, "notes_on_the_results": {"notes": ["The direction of the lowest principal value lies 10° from the normal to b and c.", "The conductivity would be 6% higher without four-phonon scattering, and unchanged in the relaxation-time approximation.", "Our own correction for the longest sound waves, which phono3py's mesh samples poorly, gives 14% of the conductivity.", "The grains' walls are taken to scatter every phonon. The conductivity in grains includes 0.69 W/(m K) of tunnelling, which was calculated again with the walls' scattering added to the modes' widths. The values by axis within one grain include tunnelling.", "Tunnelling isn't calculated again for the mean values without four-phonon scattering and with one isotope of each element, but is held at 0.68 W/(m K).", "By the fitted force constants, the lowest optical mode at Γ is 215 cm⁻¹, moving the atoms mostly along a, with 60% of its kinetic energy on Al (27% on Al3 and 19% on Al1), 20% on O (10% on O2) and 19% on F; and the lowest mode of the waves that double the cell, at q = (0, 0, 1/2), is 133 cm⁻¹, with 54% of its kinetic energy on Al (19% on Al3 and 18% on Al2), 33% on O and 12% on F. A mode can be low because its atoms are heavy, so these shares needn't show which atom is held most loosely.", "A separate calculation of its harmonic spectrum, by frozen waves, found no imaginary mode at its own wavevectors."]}, "run_times": {"this_property": ["Drawing of randomly displaced supercells: 3 s on 4 vCPUs (Intel Xeon).", "r²SCAN single point, 70 runs: from 7 s (48 atoms, 6 k-points) to 18 s (48 atoms, 12 k-points) on 4 vCPUs, summing to 16 min.", "r²SCAN single point, 76 runs: from 5 s (64 atoms, 2×2×2 k-mesh) to 18 s (80 atoms, 2×2×2 k-mesh) on 16 vCPUs, summing to 9.0 min.", "r²SCAN DFPT permittivity and Born charges with their ground state (16 atoms, 72 k-points, further k-points of its own for the field's response): 11 s on 16 vCPUs (AMD EPYC).", "phono3py and FourPhonon, phonon Boltzmann transport with three-phonon scattering and randomly sampled four-phonon processes, after a fit of force constants to given forces (16 atoms, 450 three-phonon q-points): 9.7 min on 16 vCPUs (AMD EPYC).", "Together these used 6.1 vCPU-hours."]}}